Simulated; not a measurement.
{"material": "Si₀.₀₉₃₇₅Ge₀.₉₀₆₂₅/MgS on Hg₀.₂₅Mg₀.₇₅S(110)", "family": "junctions between semiconductors of different families", "design": {"substrate": "Hg0.25Mg0.75S", "face": "110", "first": "Si0.09375Ge0.90625", "second": "MgS"}, "junction": "Si₀.₀₉₃₇₅Ge₀.₉₀₆₂₅/MgS on Hg₀.₂₅Mg₀.₇₅S(110)", "substrate": "Hg0.25Mg0.75S", "face": "110", "method": "VASP. Each layer is strained to the substrate's lattice and relaxed in r²SCAN+rVV10. Its band edges are HSE06's, plus the shift that spin–orbit coupling gives the valence edge in r²SCAN. A superlattice of the two, relaxed in r²SCAN, lines them up. An alloy's conduction edge is the centre of its lowest unfolded valley. Its valence edge comes from the centre of its cell's three top levels, split again by the standard three-band formula, with its parents' calculated splitting under this strain and the cell's own strength of spin–orbit coupling.", "check_against_measurements": {"summary": "Against 14 measured junctions between families, the barrier for holes missed by 0.38 eV on average and by up to 0.75. Ten have germanium or its tin alloy as one side, six of them from one laboratory, and all ten steps came out too large in size. Only two join a III–V to a II–VI, and both came out about 0.2 eV too small. The other two, with silicon and copper chloride, came out 0.6 eV too small, and silicon-rich layers were left out of these rules after that was seen. Ten were measured on (001), where the offset depends on the interface's make-up, and all were calculated on (110). Barriers for electrons missed by 0.34 on average, their changes were no better than predicting none, and the gaps weren't scored.", "properties": {"barrier for holes": {"bar": "missed, with values 0.38 eV off on average against a bar of 0.34, though its error in a change is 0.17 where predicting no change has 0.49", "least_change_taken_as_resolved": "0.65 eV"}}, "failed": {"barrier for electrons": "an error in a change of 0.34 eV, against a bar of 0.17 and 0.33 for predicting no change"}}, "limits": "The atoms are at rest and the interfaces abrupt. Each layer is taken as coherent and uniform, whether or not it could be grown so. This method's gaps are mostly too small, by up to about 0.3 eV in cubic III–V compounds, 0.5 in cubic II–VI ones and 0.9 in ZnO, so it can close a narrow gap that is really open. Real interfaces between families mix and dope each other, which is left out. Against the centre of the top levels in cells of 256 atoms, in r²SCAN without spin–orbit coupling, an alloy's valence edge was mostly within 0.04 eV, but up to 0.12 too low in alloys of very unlike anions, whose highest, partly localised level lay up to 0.18 above it. The small cell also mixes the valleys, so the conduction edge can lie 0.3 eV above the cell's lowest level, and is then uncertain by about 0.1.", "definition": "A barrier is the step in energy that a carrier meets in passing from the first layer into the second, as the mean of the superlattice's two interfaces. For electrons it is the second layer's conduction edge less the first's, and for holes the first layer's valence edge less the second's.", "barriers_eV": {"HSE06": {"electrons": 0.589, "holes": 3.235}, "HSE06 with spin–orbit coupling": {"electrons": 0.589, "holes": 3.276}}, "alignment_as_calculated": "of type I, with both carriers in the first layer, though its smaller barrier is near enough to zero for the method's error to change the type", "first_layer": {"material": "Si0.09375Ge0.90625", "cell": "one special quasirandom structure of 32 atoms", "unstrained_a_by_Vegards_law_A": 5.63, "mean_strain_in_plane_percent": 1.46, "strain_along_growth_axis_percent": -0.63, "mean_tensile_stress_in_plane_GPa": 2.5, "mean_bond_lengths_A": {"Ge–Ge": 2.464, "Si–Ge": 2.428, "Si–Si": 2.377}, "band_gap_eV": {"HSE06": 0.589, "HSE06 with spin–orbit coupling": 0.539}, "HSE06_valleys_above_conduction_edge_eV": {"L": [0.03, 0.0, 0.24, 0.23], "Γ": [0.2], "Δ": [0.33, 0.33, 0.38], "X": [0.48, 0.5, 0.43]}, "splitting_of_top_two_valence_bands_from_its_parents_under_this_strain_eV": 0.132, "small_cells_own_highest_level_above_the_valence_edge_eV": 0.006, "structure_before_relaxing": {"cell_A": [[8.078, 0.0, 0.0], [0.0, 11.424, 0.0], [0.0, 0.0, 7.893]], "symbols": ["Si", "Si", "Ge", "Ge", "Ge", "Ge", "Si", "Ge", "Ge", "Ge", "Ge", "Ge", "Ge", "Ge", "Ge", "Ge", "Ge", "Ge", "Ge", "Ge", "Ge", "Ge", "Ge", "Ge", "Ge", "Ge", "Ge", "Ge", "Ge", "Ge", "Ge", "Ge"], "positions_A": [[0.0, 0.0, 0.987], [0.0, 1.428, 2.96], [2.019, 2.856, 2.96], [2.019, 4.284, 0.987], [0.0, 0.0, 4.933], [0.0, 1.428, 6.907], [2.019, 2.856, 6.907], [2.019, 4.284, 4.933], [0.0, 5.712, 0.987], [0.0, 7.14, 2.96], [2.019, 8.568, 2.96], [2.019, 9.996, 0.987], [0.0, 5.712, 4.933], [0.0, 7.14, 6.907], [2.019, 8.568, 6.907], [2.019, 9.996, 4.933], [4.039, 0.0, 0.987], [4.039, 1.428, 2.96], [6.058, 2.856, 2.96], [6.058, 4.284, 0.987], [4.039, 0.0, 4.933], [4.039, 1.428, 6.907], [6.058, 2.856, 6.907], [6.058, 4.284, 4.933], [4.039, 5.712, 0.987], [4.039, 7.14, 2.96], [6.058, 8.568, 2.96], [6.058, 9.996, 0.987], [4.039, 5.712, 4.933], [4.039, 7.14, 6.907], [6.058, 8.568, 6.907], [6.058, 9.996, 4.933]]}, "structure_after_relaxing": {"cell_A": [[8.078, 0.0, 0.0], [0.0, 11.424, 0.0], [0.0, 0.0, 7.912]], "symbols": ["Si", "Si", "Ge", "Ge", "Ge", "Ge", "Si", "Ge", "Ge", "Ge", "Ge", "Ge", "Ge", "Ge", "Ge", "Ge", "Ge", "Ge", "Ge", "Ge", "Ge", "Ge", "Ge", "Ge", "Ge", "Ge", "Ge", "Ge", "Ge", "Ge", "Ge", "Ge"], "positions_A": [[0.005, 0.024, 1.01], [0.001, 1.411, 2.94], [1.988, 2.818, 2.962], [2.015, 4.26, 0.966], [0.004, 0.023, 4.922], [0.028, 1.438, 6.95], [2.015, 2.844, 6.926], [2.011, 4.254, 4.967], [0.004, 5.697, 0.984], [0.004, 7.14, 2.967], [2.015, 8.567, 2.963], [1.987, 10.033, 0.994], [0.004, 5.696, 4.949], [0.0, 7.148, 6.922], [2.011, 8.575, 6.927], [2.014, 10.01, 4.941], [4.035, -0.002, 0.986], [4.039, 1.435, 2.966], [6.091, 2.819, 2.961], [6.062, 4.285, 0.992], [4.035, -0.001, 4.948], [4.01, 1.458, 6.924], [6.062, 2.842, 6.926], [6.067, 4.277, 4.94], [4.034, 5.692, 0.989], [4.035, 7.147, 2.963], [6.063, 8.568, 2.963], [6.091, 10.039, 0.989], [4.035, 5.692, 4.945], [4.039, 7.153, 6.927], [6.067, 8.575, 6.928], [6.063, 10.016, 4.945]]}}, "second_layer": {"material": "MgS", "cell": "four atoms", "unstrained_a_by_Vegards_law_A": 5.647, "mean_strain_in_plane_percent": 1.15, "strain_along_growth_axis_percent": -1.0, "mean_tensile_stress_in_plane_GPa": 1.1, "mean_bond_lengths_A": {"Mg–S": 2.456}, "band_gap_eV": {"HSE06": 4.413, "HSE06 with spin–orbit coupling": 4.404}, "HSE06_valleys_above_conduction_edge_eV": {"Γ": [0.0], "X": [0.36, 0.36, 0.38], "Δ": [0.57, 0.57, 0.58], "L": [1.69, 1.69, 1.78, 1.78]}, "r2SCAN_splitting_of_top_two_valence_bands_eV": 0.092, "structure_before_relaxing": {"cell_A": [[4.039, 0.0, 0.0], [0.0, 5.712, 0.0], [0.0, 0.0, 3.966]], "symbols": ["Mg", "S", "Mg", "S"], "positions_A": [[0.0, 0.0, 0.991], [0.0, 1.428, 2.974], [2.019, 2.856, 2.974], [2.019, 4.284, 0.991]]}, "structure_after_relaxing": {"cell_A": [[4.039, 0.0, 0.0], [0.0, 5.712, 0.0], [0.0, 0.0, 3.953]], "symbols": ["Mg", "S", "Mg", "S"], "positions_A": [[0.0, -0.01, 0.988], [-0.0, 1.438, 2.965], [2.019, 2.846, 2.965], [2.019, 4.294, 0.988]]}}, "superlattice_before_relaxing": {"cell_A": [[8.078, 0.0, 0.0], [0.0, 11.424, 0.0], [0.0, 0.0, 31.636]], "symbols": ["Si", "Si", "Ge", "Ge", "Ge", "Ge", "Si", "Ge", "Ge", "Ge", "Ge", "Ge", "Ge", "Ge", "Ge", "Ge", "Ge", "Ge", "Ge", "Ge", "Ge", "Ge", "Ge", "Ge", "Ge", "Ge", "Ge", "Ge", "Ge", "Ge", "Ge", "Ge", "Si", "Si", "Ge", "Ge", "Ge", "Ge", "Si", "Ge", "Ge", "Ge", "Ge", "Ge", "Ge", "Ge", "Ge", "Ge", "Ge", "Ge", "Ge", "Ge", "Ge", "Ge", "Ge", "Ge", "Ge", "Ge", "Ge", "Ge", "Ge", "Ge", "Ge", "Ge", "Mg", "S", "Mg", "S", "Mg", "S", "Mg", "S", "Mg", "S", "Mg", "S", "Mg", "S", "Mg", "S", "Mg", "S", "Mg", "S", "Mg", "S", "Mg", "S", "Mg", "S", "Mg", "S", "Mg", "S", "Mg", "S", "Mg", "S", "Mg", "S", "Mg", "S", "Mg", "S", "Mg", "S", "Mg", "S", "Mg", "S", "Mg", "S", "Mg", "S", "Mg", "S", "Mg", "S", "Mg", "S", "Mg", "S", "Mg", "S", "Mg", "S", "Mg", "S"], "positions_A": [[0.005, 0.024, 1.01], [0.001, 1.411, 2.94], [1.988, 2.818, 2.962], [2.015, 4.26, 0.966], [0.004, 0.023, 4.922], [0.028, 1.438, 6.95], [2.015, 2.844, 6.926], [2.011, 4.254, 4.967], [0.004, 5.697, 0.984], [0.004, 7.14, 2.967], [2.015, 8.567, 2.963], [1.987, 10.033, 0.994], [0.004, 5.696, 4.949], [0.0, 7.148, 6.922], [2.011, 8.575, 6.927], [2.014, 10.01, 4.941], [4.035, 11.422, 0.986], [4.039, 1.435, 2.966], [6.091, 2.819, 2.961], [6.062, 4.285, 0.992], [4.035, 11.423, 4.948], [4.01, 1.458, 6.924], [6.062, 2.842, 6.926], [6.067, 4.277, 4.94], [4.034, 5.692, 0.989], [4.035, 7.147, 2.963], [6.063, 8.568, 2.963], [6.091, 10.039, 0.989], [4.035, 5.692, 4.945], [4.039, 7.153, 6.927], [6.067, 8.575, 6.928], [6.063, 10.016, 4.945], [0.005, 0.024, 8.922], [0.001, 1.411, 10.852], [1.988, 2.818, 10.874], [2.015, 4.26, 8.877], [0.004, 0.023, 12.834], [0.028, 1.438, 14.861], [2.015, 2.844, 14.838], [2.011, 4.254, 12.879], [0.004, 5.697, 8.896], [0.004, 7.14, 10.879], [2.015, 8.567, 10.874], [1.987, 10.033, 8.906], [0.004, 5.696, 12.861], [0.0, 7.148, 14.834], [2.011, 8.575, 14.839], [2.014, 10.01, 12.852], [4.035, 11.422, 8.897], [4.039, 1.435, 10.877], [6.091, 2.819, 10.873], [6.062, 4.285, 8.904], [4.035, 11.423, 12.86], [4.01, 1.458, 14.835], [6.062, 2.842, 14.838], [6.067, 4.277, 12.852], [4.034, 5.692, 8.901], [4.035, 7.147, 10.874], [6.063, 8.568, 10.874], [6.091, 10.039, 8.901], [4.035, 5.692, 12.856], [4.039, 7.153, 14.839], [6.067, 8.575, 14.839], [6.063, 10.016, 12.857], [8.078, 11.414, 16.811], [8.078, 1.438, 18.788], [2.019, 2.846, 18.788], [2.019, 4.294, 16.811], [8.078, 11.414, 20.765], [8.078, 1.438, 22.741], [2.019, 2.846, 22.741], [2.019, 4.294, 20.765], [8.078, 11.414, 24.718], [8.078, 1.438, 26.694], [2.019, 2.846, 26.694], [2.019, 4.294, 24.718], [8.078, 11.414, 28.671], [8.078, 1.438, 30.647], [2.019, 2.846, 30.647], [2.019, 4.294, 28.671], [8.078, 5.702, 16.811], [8.078, 7.15, 18.788], [2.019, 8.558, 18.788], [2.019, 10.006, 16.811], [8.078, 5.702, 20.765], [8.078, 7.15, 22.741], [2.019, 8.558, 22.741], [2.019, 10.006, 20.765], [8.078, 5.702, 24.718], [8.078, 7.15, 26.694], [2.019, 8.558, 26.694], [2.019, 10.006, 24.718], [8.078, 5.702, 28.671], [8.078, 7.15, 30.647], [2.019, 8.558, 30.647], [2.019, 10.006, 28.671], [4.039, 11.414, 16.811], [4.039, 1.438, 18.788], [6.058, 2.846, 18.788], [6.058, 4.294, 16.811], [4.039, 11.414, 20.765], [4.039, 1.438, 22.741], [6.058, 2.846, 22.741], [6.058, 4.294, 20.765], [4.039, 11.414, 24.718], [4.039, 1.438, 26.694], [6.058, 2.846, 26.694], [6.058, 4.294, 24.718], [4.039, 11.414, 28.671], [4.039, 1.438, 30.647], [6.058, 2.846, 30.647], [6.058, 4.294, 28.671], [4.039, 5.702, 16.811], [4.039, 7.15, 18.788], [6.058, 8.558, 18.788], [6.058, 10.006, 16.811], [4.039, 5.702, 20.765], [4.039, 7.15, 22.741], [6.058, 8.558, 22.741], [6.058, 10.006, 20.765], [4.039, 5.702, 24.718], [4.039, 7.15, 26.694], [6.058, 8.558, 26.694], [6.058, 10.006, 24.718], [4.039, 5.702, 28.671], [4.039, 7.15, 30.647], [6.058, 8.558, 30.647], [6.058, 10.006, 28.671]]}, "superlattice_after_relaxing": {"cell_A": [[8.078, 0.0, 0.0], [0.0, 11.424, 0.0], [0.0, 0.0, 31.636]], "symbols": ["Si", "Si", "Ge", "Ge", "Ge", "Ge", "Si", "Ge", "Ge", "Ge", "Ge", "Ge", "Ge", "Ge", "Ge", "Ge", "Ge", "Ge", "Ge", "Ge", "Ge", "Ge", "Ge", "Ge", "Ge", "Ge", "Ge", "Ge", "Ge", "Ge", "Ge", "Ge", "Si", "Si", "Ge", "Ge", "Ge", "Ge", "Si", "Ge", "Ge", "Ge", "Ge", "Ge", "Ge", "Ge", "Ge", "Ge", "Ge", "Ge", "Ge", "Ge", "Ge", "Ge", "Ge", "Ge", "Ge", "Ge", "Ge", "Ge", "Ge", "Ge", "Ge", "Ge", "Mg", "S", "Mg", "S", "Mg", "S", "Mg", "S", "Mg", "S", "Mg", "S", "Mg", "S", "Mg", "S", "Mg", "S", "Mg", "S", "Mg", "S", "Mg", "S", "Mg", "S", "Mg", "S", "Mg", "S", "Mg", "S", "Mg", "S", "Mg", "S", "Mg", "S", "Mg", "S", "Mg", "S", "Mg", "S", "Mg", "S", "Mg", "S", "Mg", "S", "Mg", "S", "Mg", "S", "Mg", "S", "Mg", "S", "Mg", "S", "Mg", "S", "Mg", "S"], "positions_A": [[-0.0, 0.163, 1.087], [0.0, 1.692, 2.914], [1.982, 3.101, 2.98], [2.016, 4.417, 0.915], [0.005, 0.282, 4.892], [0.029, 1.701, 6.923], [2.014, 3.11, 6.948], [2.012, 4.513, 4.99], [-0.002, 5.813, 1.096], [0.002, 7.433, 2.95], [2.013, 8.857, 2.965], [1.959, 10.178, 0.907], [0.005, 5.955, 4.923], [-0.0, 7.411, 6.902], [2.011, 8.839, 6.942], [2.015, 10.271, 4.954], [4.04, 11.509, 1.092], [4.039, 1.723, 2.931], [6.095, 3.102, 2.966], [6.062, 4.416, 0.901], [4.033, 11.689, 4.917], [4.008, 1.724, 6.903], [6.062, 3.108, 6.94], [6.065, 4.538, 4.952], [4.04, 5.808, 1.109], [4.037, 7.446, 2.943], [6.065, 8.858, 2.977], [6.119, 10.173, 0.913], [4.033, 5.954, 4.916], [4.039, 7.416, 6.906], [6.067, 8.84, 6.945], [6.062, 10.282, 4.965], [0.005, 0.292, 8.896], [0.002, 1.675, 10.821], [1.987, 3.08, 10.903], [2.014, 4.524, 8.901], [0.007, 0.311, 12.802], [0.05, 1.591, 14.892], [2.019, 2.99, 14.767], [2.013, 4.537, 12.907], [0.004, 5.964, 8.881], [0.003, 7.403, 10.865], [2.015, 8.83, 10.897], [1.985, 10.299, 8.922], [0.008, 5.981, 12.855], [-0.001, 7.277, 14.926], [2.016, 8.67, 14.722], [2.015, 10.299, 12.872], [4.034, 11.689, 8.879], [4.038, 1.696, 10.861], [6.092, 3.078, 10.899], [6.063, 4.548, 8.923], [4.032, 11.713, 12.857], [3.988, 1.597, 14.923], [6.058, 2.944, 14.729], [6.065, 4.567, 12.875], [4.034, 5.956, 8.882], [4.036, 7.412, 10.851], [6.063, 8.834, 10.9], [6.093, 10.307, 8.919], [4.032, 5.974, 12.833], [4.04, 7.275, 14.907], [6.062, 8.674, 14.719], [6.064, 10.312, 12.879], [8.083, 11.263, 16.834], [8.077, 1.198, 18.873], [2.02, 2.565, 18.769], [2.018, 4.081, 16.764], [8.078, 11.149, 20.815], [8.079, 1.184, 22.778], [2.019, 2.585, 22.714], [2.019, 4.037, 20.734], [8.079, 11.157, 24.751], [8.078, 1.182, 26.735], [2.02, 2.583, 26.643], [2.019, 4.039, 24.681], [8.078, 11.138, 28.705], [8.078, 1.236, 30.712], [2.033, 2.691, 30.607], [2.019, 4.055, 28.582], [8.065, 5.541, 16.859], [8.08, 6.908, 18.881], [2.019, 8.293, 18.788], [2.021, 9.82, 16.837], [8.078, 5.436, 20.818], [8.079, 6.898, 22.772], [2.019, 8.298, 22.729], [2.019, 9.752, 20.759], [8.078, 5.441, 24.734], [8.078, 6.897, 26.701], [2.019, 8.293, 26.646], [2.019, 9.756, 24.692], [8.079, 5.439, 28.672], [8.079, 6.968, 30.62], [2.012, 8.415, 30.617], [2.021, 9.771, 28.581], [4.034, 11.264, 16.851], [4.041, 1.201, 18.884], [6.059, 2.577, 18.798], [6.058, 4.103, 16.846], [4.04, 11.145, 20.816], [4.038, 1.186, 22.769], [6.059, 2.582, 22.731], [6.059, 4.04, 20.765], [4.039, 11.153, 24.73], [4.039, 1.187, 26.695], [6.059, 2.581, 26.646], [6.06, 4.041, 24.691], [4.039, 11.147, 28.659], [4.039, 1.248, 30.611], [6.045, 2.689, 30.599], [6.06, 4.057, 28.58], [4.05, 5.545, 16.85], [4.036, 6.907, 18.877], [6.058, 8.292, 18.78], [6.057, 9.832, 16.831], [4.039, 5.436, 20.817], [4.038, 6.897, 22.774], [6.059, 8.297, 22.727], [6.059, 9.749, 20.755], [4.039, 5.44, 24.737], [4.039, 6.895, 26.708], [6.059, 8.293, 26.646], [6.06, 9.756, 24.69], [4.039, 5.444, 28.686], [4.039, 6.98, 30.641], [6.067, 8.414, 30.619], [6.058, 9.77, 28.582]]}, "run_times": ["r²SCAN+rVV10 relaxation of a strained layer in VASP, 2 runs (4 to 32 atoms): 157 to 2,260 s each on 16 vCPUs (AMD EPYC).", "r²SCAN and HSE06 levels of a strained layer in VASP, 2 runs (4 to 32 atoms): 82 to 3,776 s each on 16 vCPUs (AMD EPYC).", "r²SCAN levels of a strained layer, without and with spin–orbit coupling, in VASP, 2 runs (4 to 32 atoms): 49 to 1,625 s each on 16 vCPUs (AMD EPYC).", "r²SCAN relaxation of the superlattice in VASP (128 atoms): 4,522 s on 60 vCPUs (AMD EPYC)."]}